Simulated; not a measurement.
{"formula": "KFe(NO3)(PO4)", "space_group": "P-1", "property": "magnetic ground state among collinear orders", "method": {"name": "r²SCAN+U (U = 2.5 eV on Fe)", "program": "dft", "known_error": "On oxides and halides with a U in our tests, it told rightly whether a magnet has a net moment or is an antiferromagnet in 158 of 184, missed measured ordered moments by 0.3 μB on average, and gave an order to 10 of 11 that really have none. Its competing phases and elements may have used any of our builds. Put on one zero, their energies agreed within 0.13 meV per atom in nine of ten, but about one magnetic run in fifty ended in another state."}, "notes": ["The moments are spins alone, and a site's is that within a sphere whose radius is about 0.4 of its atom's shortest bond.", "A label such as O1 counts that element's sites, in the structure's order.", "In our tests on oxides, the gap in r²SCAN with a U missed measured ones by 0.5 eV on average, and was about as often too wide as too narrow."], "caution": "Some of these results are doubtful; see the notes after them.", "values": {"magnetic_order": "antiferromagnetic", "kind_of_order_is_decided_in_this_method": true, "net_moment_μB_per_formula_unit": 0.0, "site_moments_μB": {"Fe": [3.97, -3.97], "O1": [0.09, -0.09], "O2": [0.04, -0.04], "O3": [0.08, -0.08], "O4": [0.07, -0.07], "O5": [0.09, -0.09], "O6": [0.04, -0.04]}, "list_of_orders": [{"order": "the ground state's order (spins opposed in all of the Fe–Fe pairs at 4.42 Å, none at 4.60 Å, none at 4.84 Å and all at 7.51 Å)", "energy_meV_per_magnetic_atom": -12.9}, {"order": "spins opposed in all of the Fe–Fe pairs at 4.42 Å, none at 4.60 Å, none at 4.84 Å and none at 7.51 Å", "energy_meV_per_magnetic_atom": -12.8}, {"order": "spins opposed in none of the Fe–Fe pairs at 4.42 Å, all at 4.60 Å, none at 4.84 Å and all at 7.51 Å", "energy_meV_per_magnetic_atom": -12.4}, {"order": "spins opposed in none of the Fe–Fe pairs at 4.42 Å, all at 4.60 Å, none at 4.84 Å and none at 7.51 Å", "energy_meV_per_magnetic_atom": -12.4}, {"order": "parallel spins", "energy_meV_per_magnetic_atom": 0}]}, "structure": {"cell": {"a": 5.078, "b": 6.217, "c": 9.527, "alpha": 86.36, "beta": 80.12, "gamma": 88.79}, "sites": [["K", "2i", 0.1065, 0.3128, 0.3043], ["Fe", "2i", 0.2488, 0.2481, 0.8661], ["P", "2i", 0.3131, 0.742, 0.9326], ["N", "2i", 0.4485, 0.247, 0.5921], ["O", "2i", 0.1246, 0.6857, 0.0739], ["O", "2i", 0.1995, 0.2751, 0.6337], ["O", "2i", 0.2081, 0.9395, 0.8532], ["O", "2i", 0.3318, 0.5576, 0.8311], ["O", "2i", 0.4041, 0.2172, 0.0372], ["O", "2i", 0.4097, 0.7821, 0.3115], ["O", "2i", 0.4552, 0.7513, 0.5352]], "relaxed_in": "r²SCAN+U (U = 2.5 eV on Fe)", "starting_structure": "a calculated one from the Open Quantum Materials Database"}, "ground_state": {"method": "r²SCAN+U", "program": "dft", "energy_above_hull_meV_per_atom": 0}, "notes_on_the_results": {"notes": ["By their coarse meshes of k-points, the list's energies can be several meV off.", "Spins are opposed in all of the Fe–Fe pairs at 4.42 Å and in none at 4.60 Å. The spins form alternating (110) layers, 3.9 Å apart.", "This is the lowest state found from 17 collinear starts. The list's distances and energies, per Fe, are from rougher runs with fewer k-points, on the structure relaxed from parallel spins. With the full k-points, and relaxed only where that promised a gain, this state lies 12.9 meV per Fe below parallel spins. Relaxing this order promised next to no gain, so its structure is the one to which the parallel start relaxed. The list leaves out further states, from −9.4 up."]}}